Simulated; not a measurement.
{"subject": "Segregation of Si in place of Ir to the Σ3 (111)[1-10] symmetric tilt boundary of IrAl (CsCl type)", "series": ["Guests in place of Ir at the Σ3 (111)[1-10] symmetric tilt boundary of IrAl (CsCl type), in which the guest changes", "Si in place of Ir at the grain boundaries of IrAl (CsCl type), in which the boundary changes"], "method": "Plane-wave PAW r²SCAN, at a cutoff of 570 eV, with no spin–orbit coupling, zero-point energy or entropy. The periodic cell has 128 sites and one guest for every 0.62 nm² of the boundary, 8.5 Å from its images. Its size is fixed, and its second boundary, whose atoms are held, is 14.5 Å away. The learned potential PET-MAD proposed forms at the boundary from 24 starts. r²SCAN relaxed 2 of those forms, mostly the likeliest to be lowest. The perfect crystal, in a cell of 128 sites, was searched likewise. Throughout, the perfect crystal included, the guest replaces one Ir atom. It may prefer another sort of site, which isn't compared here. A guest beside a vacancy wasn't tried, and a large one may lie lower there. Relaxations ran to 0.015 eV/Å, looser than the program's default, on 6 k-points with a Gaussian smearing of 0.25 eV. Each energy is a single point on 32 k-points, at a smearing of 0.15 eV, with a search for lower electronic states, extrapolated to no smearing. In those the program solves a few k-points and interpolates to the rest, which isn't its default, and the search's trials take a coarser mesh. The other cells' meshes are about as dense. The other methods are such single points on r²SCAN's lowest structures, scaled to their own volume of IrAl: PBEsol (330 eV, lengths × 0.9984) and RPBE (330 eV, lengths × 1.0128). Neighbours are an element's atoms up to 1.25 times as far as its nearest. A segregation energy is a form's energy less that of the guest's lowest form in the perfect crystal, so a negative one means that the boundary binds it. Whether the guest would dissolve or precipitate isn't tested.", "known_errors": "In our tests on 6 cases in conducting compounds, twice the area moved the lowest segregation energy by 0.03 eV on average (3% of the mean size, and at most 0.05 eV), and the change in the work of separation by 0.02 eV on average (2% of the mean size, and at most 0.03 eV). Harder searches on other potentials found a form over 0.05 eV lower, in the bulk or at the boundary, in 1 of 20 random cases, and on the faces in 1 of 20. The wider cells were of NiAl, RuAl and TiN, the searches were in those, ZrN and TaN, and neither had a silicide or an antisite. Perfect IrAl is barely stable against vacancies, and in r²SCAN slightly unstable. ", "lab_check": "Too few measurements could be compared to pass or fail our segregation energies in conducting compounds. Against the only one, a loosely measured free energy in NiAl, r²SCAN bound the guest too strongly, by 438% of the measured size.", "clean_boundary": {"method": "r²SCAN", "crystal": "CsCl type", "sigma": 3, "disorientation_deg": 60.0, "energy_J_m2": 1.556, "excess_volume_A": 0.63, "work_of_separation_J_m2": 3.53, "roomiest_hole_radius_A": 2.11, "roomiest_hole_radius_in_the_bulk_A": 1.67, "repeat_in_coincidence_cells": 1, "found_by": "A search of 949 trials on interatomic potentials, ranked by the learned PET-MAD, varied the grains' slide, the boundary's number of atoms and its repeat, at the crystal's composition. r²SCAN relaxed the lowest candidates, and this is the lowest of those that ended soundly, or the simplest that ties with it."}, "in_the_perfect_crystal": [{"form": "in place of Ir", "r²SCAN": {"site_without_the_guest": {"neighbours": "8 Al at a mean 2.59 Å and 6 Ir at a mean 2.99 Å", "Voronoi_volume_A3": 13.4}, "guest_to_neighbours_A": {"Al": [2.61, 2.61, 2.61, 2.61, 2.61, 2.61, 2.61, 2.61], "Ir": [2.97, 2.97, 2.98, 2.98, 2.98, 2.99]}, "guest_Voronoi_volume_A3": 13.6, "largest_move_of_the_host_A": 0.02, "guest_Bader_charge_e": -0.89}}], "at_the_boundary": [{"form": "in place of Ir, 1.3 Å from the plane (the roomiest site)", "such_places_per_nm2": 12.88, "r²SCAN": {"site_without_the_guest": {"neighbours": "7 Al at a mean 2.62 Å and 4 Ir at a mean 2.87 Å", "Voronoi_volume_A3": 14.3}, "guest_to_neighbours_A": {"Ir": [2.33, 2.79, 2.81, 2.81], "Al": [2.59, 2.67, 2.67, 2.68, 2.92, 2.93, 2.93]}, "guest_Voronoi_volume_A3": 15.0, "largest_move_of_the_host_A": 0.22, "guest_Bader_charge_e": -0.1, "segregation_energy_eV": -2.45}}, {"form": "in place of Ir, 1.9 Å from the plane (the tightest site)", "such_places_per_nm2": 12.88, "r²SCAN": {"site_without_the_guest": {"neighbours": "8 Al at a mean 2.65 Å and 6 Ir at a mean 2.97 Å", "Voronoi_volume_A3": 13.9}, "guest_off_that_site_A": 1.02, "guest_to_neighbours_A": {"Ir": [2.41, 2.41, 2.41], "Al": [2.45, 2.56, 2.56, 2.56, 3.0, 3.0, 3.01]}, "guest_Voronoi_volume_A3": 13.9, "largest_move_of_the_host_A": 0.49, "guest_Bader_charge_e": 0.3, "segregation_energy_eV": -1.27}}], "lowest_form": {"segregation_energy_eV": {"r²SCAN": -2.45, "PBEsol": -2.18, "RPBE": -2.07}, "agreement": "The methods agree on the sign. In r²SCAN, PBEsol and RPBE the boundary binds the guest. They span 0.38 eV, or 16% of the largest."}, "cohesion": {"method": "The cell is parted at the weakest cut that was found for the clean boundary (others may be as weak) by 13 Å of vacuum, with a dipole correction, and relaxed. The change in the work of separation is the guest's energy on the faces less that in its lowest form at the boundary (Rice and Wang's measure), so a positive one strengthens it and a negative one embrittles it. This is ideal brittle parting, with no plasticity, and it matters only as far as the guest gathers there. r²SCAN relaxed 4 of the potential's forms on the faces.", "lab_check": "Too few measurements could be compared to pass or fail our changes to cohesion in conducting compounds. r²SCAN had the right sign for 0 of 2 guests that mechanical tests find to strengthen NiAl's boundaries, or for 2 of 2 with the guest left where the cut finds it. No other compound was checked.", "doubts": ["Some of these results are doubtful; see the notes after them."], "with_the_guest_in_its_lowest_form_on_or_just_under_either_face": {"form": "0.8 Å beyond the outermost plane of a face that ends in Ir, with one Ir site left empty 3.0 Å away", "r²SCAN": {"site_without_the_guest": {"neighbours": "4 Al at a mean 2.48 Å and 3 Ir at a mean 2.90 Å"}, "guest_off_that_site_A": 3.05, "guest_to_neighbours_A": {"Ir": [2.3, 2.3, 2.48], "Al": [2.55, 3.08, 3.09]}, "largest_move_of_the_host_A": 0.22, "guest_Bader_charge_e": 0.99, "change_in_work_function_eV": 0.06, "segregation_energy_eV": -5.32}, "change_in_work_of_separation_eV_per_guest": {"r²SCAN": -2.87, "PBEsol": -2.87, "RPBE": -2.57}, "at_this_coverage": {"r²SCAN": {"J_m2": -0.74, "percent_of_the_clean_work": -21.0}}, "agreement": "The methods agree on the sign. In r²SCAN, PBEsol and RPBE it lowers the work of separation of the boundary. They span 0.30 eV, or 10% of the largest."}, "with_the_guest_left_where_that_cut_finds_it": {"form": "in place of Ir, in the outermost plane of a face", "r²SCAN": {"site_without_the_guest": {"neighbours": "4 Al at a mean 2.49 Å and 3 Ir at a mean 2.86 Å"}, "guest_to_neighbours_A": {"Al": [2.49, 2.66, 2.66, 2.66], "Ir": [2.75, 2.75, 2.75]}, "largest_move_of_the_host_A": 0.14, "guest_Bader_charge_e": -0.49, "change_in_work_function_eV": -0.49, "segregation_energy_eV": -3.92}, "change_in_work_of_separation_eV_per_guest": {"r²SCAN": -1.48, "PBEsol": -1.42, "RPBE": -1.19}, "at_this_coverage": {"r²SCAN": {"J_m2": -0.38, "percent_of_the_clean_work": -10.8}}, "agreement": "The methods agree on the sign. In r²SCAN, PBEsol and RPBE it lowers the work of this parting, which isn't the easiest. They span 0.29 eV, or 20% of the largest."}, "notes_on_the_results": {"doubts": ["Relaxed again without the guest, the host of the form that the cut leaves ends in another form, 0.33 eV below the clean parted cell in r²SCAN. The guest's energies there count from that host. If it takes that form only once the guest has gone, they're too high by as much.", "In r²SCAN, on the faces, the cell without the guest is magnetic, which may be an artefact.", "So its faces are metastable, and the value of a guest that disturbs them is unsure by up to about 0.3 eV."]}}, "structure": {"about": "The lowest form at the boundary, relaxed in r²SCAN, in Å, from the guest outwards. The boundary is normal to z.", "cell": [[8.467, 0.0, 0.0], [4.234, 7.333, 0.0], [0.0, 0.0, 28.918]], "atoms": "Si 0.00 0.00 0.00; Ir 0.00 0.00 2.33; Al 0.00 0.00 -2.59; Al 2.23 1.29 -0.74; Al -2.23 1.29 -0.73; Al 0.00 -2.57 -0.74; Ir -2.00 -1.15 -1.57; Ir 2.01 -1.16 -1.58; Ir 0.00 2.32 -1.58; Al -2.24 -1.29 1.35; Al 2.25 -1.30 1.35; Al 0.00 2.59 1.35; Al 0.00 -2.42 3.19; Al -2.10 1.22 3.19; Al 2.10 1.22 3.19; Ir -2.11 1.22 -3.38; Ir 0.00 -2.43 -3.38; Ir 2.11 1.22 -3.38; Ir 2.12 -3.67 -0.02; Ir 4.23 0.00 -0.02; Ir 2.12 3.67 -0.02; Al -2.11 -1.22 -4.19; Ir -2.10 -1.21 4.20; Al 2.12 -1.22 -4.19; Ir 2.10 -1.21 4.20; Al 0.00 2.45 -4.19; Ir 0.00 2.43 4.20; Al -4.23 -0.03 -2.50; Al -2.14 -3.65 -2.50; Al -4.23 -2.44 -0.69; Ir -2.11 -3.66 2.59; Ir -4.23 0.00 2.58; Al 0.00 0.00 4.98; Al 4.24 2.45 1.33; Ir 0.00 0.00 -5.12; Ir 4.23 2.44 -1.75; Al -4.23 -2.44 3.25; Ir -4.23 -2.44 -3.33; Ir 0.00 -2.43 5.91; Ir -2.11 1.22 5.91; Ir 2.11 1.22 5.91; Al -2.12 1.22 -5.96; Al 0.00 -2.44 -5.96; Al 2.12 1.22 -5.96; Ir 4.24 2.45 4.22; Al 4.24 2.45 -4.24; Al 4.24 0.01 5.06; Al 2.13 3.66 5.06; Ir -4.23 0.00 -5.09; Ir -2.12 -3.66 -5.09; Al -2.11 -1.22 6.74; Al 2.12 -1.22 6.74; Al 0.00 2.44 6.74; Ir -2.12 -1.22 -6.80; Ir 2.12 -1.22 -6.80; Ir 0.00 2.45 -6.80; Ir 0.00 0.00 7.63; Ir -4.23 -2.44 5.91; Al -4.23 -2.44 -5.95; Al 0.00 0.00 -7.71; Al -6.32 -3.65 -2.50; Ir -6.35 -3.66 2.59; Al 4.24 2.45 6.74; Ir 4.24 2.45 -6.81; Ir -2.11 -3.66 7.63; Ir -4.23 0.00 7.63; Al -4.23 0.00 -7.69; Al -2.12 -3.66 -7.69; Al 0.00 -2.44 8.48; Al -2.11 1.22 8.48; Al 2.12 1.22 8.48; Ir 0.00 -2.44 -8.52; Ir -2.12 1.22 -8.52; Ir 2.12 1.22 -8.52; Al 6.35 3.66 5.06; Ir -6.35 -3.66 -5.08; Ir -2.12 -1.22 9.34; Ir 2.12 -1.22 9.34; Ir 0.00 2.45 9.34; Al -2.12 -1.22 -9.40; Al 2.12 -1.22 -9.40; Al 0.00 2.45 -9.40; Al -4.23 -2.44 8.49; Ir -4.23 -2.44 -8.52; Ir 0.00 0.00 -10.22; Al 0.00 0.00 10.22; Ir 4.24 2.45 9.34; Ir -6.35 -3.66 7.63; Al 4.23 2.45 -9.41; Al -6.35 -3.66 -7.69; Ir 4.23 0.00 -10.22; Ir 2.12 -3.67 -10.22; Ir -2.12 -3.67 -10.22; Al -2.11 -3.66 10.23; Al -4.23 0.00 10.23; Ir 0.00 -2.44 11.06; Ir -2.12 1.22 11.06; Ir 2.12 1.22 11.06; Al 0.00 -2.44 -11.23; Al -2.12 1.22 -11.23; Al 2.12 1.22 -11.23; Ir -4.23 -2.44 11.06; Ir -2.12 -1.22 -11.90; Ir 0.00 2.44 -11.90; Ir 2.12 -1.22 -11.90; Al -2.12 -1.22 11.94; Al 2.12 -1.22 11.94; Al 0.00 2.45 11.94; Al -4.23 -2.44 -11.23; Al -6.35 -3.66 10.23; Ir 0.00 0.00 12.75; Ir 4.23 2.44 -11.90; Al 4.23 2.45 11.94; Al 0.00 0.00 -13.19; Ir 4.23 0.00 12.75; Ir -2.12 -3.67 12.75; Ir 2.12 -3.67 12.75; Al -4.23 0.00 -13.19; Al -2.12 -3.67 -13.19; Al 0.00 -2.44 13.77; Al -2.12 1.22 13.77; Al 2.12 1.22 13.77; Al -4.23 -2.44 13.77; Ir -2.12 -1.22 14.44; Ir 0.00 2.44 14.44; Ir 2.12 -1.22 14.44; Al -6.35 -3.67 -13.19; Ir 4.23 2.44 14.44"}, "run_times": ["relaxations with the learned potential PET-MAD, which propose the guest's sites, 3 runs (128 atoms): 82 to 132 s each on 16 vCPUs (AMD EPYC).", "r²SCAN relaxation, 10 runs (128 atoms): 139 to 666 s each on 8 vCPUs (AMD EPYC).", "r²SCAN single point, with a search for lower electronic states, in the DFT code, 2 runs (128 atoms): 34 to 38 s each on one H200.", "r²SCAN single point, with a search for lower electronic states, in the DFT code, 3 runs (128 atoms): 372 to 686 s each on 16 vCPUs (AMD EPYC).", "PBEsol stresses of the perfect crystal, for its lattice, in the DFT code (2 atoms): 8 s on 16 vCPUs (AMD EPYC).", "PBEsol single point, with a search for lower electronic states, in the DFT code, 2 runs (128 atoms): 85 to 253 s each on 16 vCPUs (AMD EPYC).", "PBEsol single point, with a search for lower electronic states, in the DFT code, 3 runs (128 atoms): 16 to 23 s each on one H200.", "RPBE stresses of the perfect crystal, for its lattice, in the DFT code (2 atoms): 8 s on 16 vCPUs (AMD EPYC).", "RPBE single point, with a search for lower electronic states, in the DFT code, 2 runs (128 atoms): 111 to 164 s each on 16 vCPUs (AMD EPYC).", "RPBE single point, with a search for lower electronic states, in the DFT code, 3 runs (128 atoms): 22 to 29 s each on one H200.", "PBEsol single point, with a search for lower electronic states, in the DFT code, 3 runs (128 atoms): 19 to 36 s each on one H100.", "RPBE single point, with a search for lower electronic states, in the DFT code, 3 runs (128 atoms): 17 to 28 s each on one H100.", "r²SCAN relaxation, 4 runs (128 atoms): 13 to 17 s each on one H100.", "r²SCAN single point, with a search for lower electronic states, in the DFT code, 4 runs (128 atoms): 56 to 96 s each on one H100."]}